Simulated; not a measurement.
{"formula": "Bi3Ga5O12", "space_group": "Ia-3d", "property": "point defect", "of": {"defect": "Pb on Bi's site"}, "method": {"name": "HSE06 supercell at one k-point, with the atoms held where r²SCAN left them after a search in PBEsol, and corrected for its size", "program": "VASP 6.6.1, with our DFT code for the band gap and the permittivities, and pydefect 0.10.1 for the correction", "known_error": "Only two deep acceptors' levels were checked, which were 0.06 and 0.13 eV deeper than measured; it binds localised holes less deeply than our study in r²SCAN, by up to 2 eV in the widest gaps."}, "notes": ["Charges from +1 to −1 were calculated, in a supercell of 80 atoms whose images lie 10.9 Å apart. There, at one mean-value k-point, away from Γ, VASP relaxed nine defect structures with PBEsol, and then, with r²SCAN, the best at each charge that the defect held. A relaxation stops, often at its first step in the second functional, once it is predicted to gain under 4 meV more in the first or 8 meV in the second, and that gain is counted. One that runs out of steps may have up to 50 meV left. The size correction (after Kumagai and Oba) uses a static permittivity of 54.", "Spin–orbit coupling is left out, and could move a level in the 6p shell of Pb by half an eV or more, though hardly one in its 6s shell.", "Only the nearest neighbours are listed, so longer bonds may be left out.", "In such a compound of Bi, HSE06's gap may be too wide as well as too narrow, and the levels' depths err with it.", "The remaining notes are on the crystal's structure and ground state.", "With spin–orbit coupling a gap in r²SCAN is usually too narrow, so it needn't be nearer the real one than the gap without."], "caution": "The crystal's structure or ground state is in some doubt; see the notes after the results.", "values": {"host_band_gap_eV": 4.41, "stable_charges": [1, -1], "transition_levels": [{"charges": "+1/-1", "above_valence_band_eV": 1.14, "below_conduction_band_eV": 3.27}]}, "structure": {"cell": {"a": 12.534}, "sites": [["Bi", "24c", 0.125, 0, 0.25], ["Ga", "16a", 0, 0, 0], ["Ga", "24d", 0.375, 0, 0.25], ["O", "96h", 0.0311, 0.0514, 0.6478]], "relaxed_in": "r²SCAN", "starting_structure": "a calculated one from the Alexandria database"}, "ground_state": {"method": "r²SCAN", "program": "our DFT code", "energy_above_hull_meV_per_atom": 25, "magnetic_order": "none"}, "notes_on_the_results": {"notes": ["VASP then ran HSE06 on four of the defect's structures and on the perfect cell, with the atoms held. Those are the states that were stable in r²SCAN or might become so, and the hybrid hasn't tested any other charge. The valence-band top is the perfect cell's highest level, moved by r²SCAN's step from its k-point to the true top, and the gap of 4.4 eV is HSE06's by our DFT code. These values leave out spin–orbit coupling, which narrows the ground state's gap by 0.59 eV.", "As the Fermi level rises through the gap, the defect's charge goes from +1 to −1. (+1/−1) lies 1.14 eV above the valence-band top and 3.27 eV below the conduction-band bottom. It takes more than one electron at once (negative U), and there the charge 0 lies 0.10 eV higher.", "Counting from the valence-band top, the study from r²SCAN's energies, in the same gap, has (+1/0) at 1.19 eV; (0/−1) at 1.21 eV. That study's energy at a charge of 0 isn't plain r²SCAN's, whose self-interaction tends to spread a carrier. The trapped hole's energy is taken from its orbital, as calculated in the same structure without that carrier.", "At a charge of −1, it has 8 O at 2.55 to 2.63 Å, where Bi had 8 O at 2.43 to 2.54 Å. At a charge of +1, it has 8 O at 2.27 to 2.47 Å, where Bi had 8 O at 2.43 to 2.54 Å.", "With self-interaction taken out, the study in r²SCAN traps a hole 1.21 eV from the valence-band top, at a charge of 0. Methods can differ by half an eV or more on such a carrier, even on one structure.", "The remaining notes are on the crystal's structure and ground state.", "The ground state's band edges weren't searched for again with spin–orbit coupling, so its gap with that may be too wide.", "Without spin–orbit coupling, a wide gap in r²SCAN of an oxide of Bi is typically within about 10% of the measured edge of absorption."]}, "run_times": {"this_property": ["Our DFT code, r²SCAN single point (80 atoms, 3×3×3 k-mesh): 11 s on 16 vCPUs (AMD EPYC).", "Our DFT code, HSE06 single point with band energies (80 atoms, 2×2×2 k-mesh, bands at 2 k-points): 6.7 min on 32 vCPUs (Intel Xeon).", "Our DFT code, r²SCAN single point with band energies (80 atoms, 3×3×3 k-mesh, bands at 4 k-points): 14 s on 16 vCPUs (AMD EPYC).", "Our DFT code, r²SCAN DFPT Γ-point phonons, permittivity and Born charges with their ground state (80 atoms, 3×3×3 k-mesh, further k-points of its own for the field's response): 8.0 min on 16 vCPUs (AMD EPYC).", "pydefect, finite-size charge corrections, 17 runs: 2 to 3 s each on 4 vCPUs (AMD EPYC), summing to 43 s.", "Its runs, timed or not, include those on the perfect crystal, and the semilocal search for the defect's structures."]}}